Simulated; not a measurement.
{"formula": "ScRu4Sn3", "space_group": "I4/mmm", "property": "plasma frequency and Fermi velocity", "method": {"name": "r²SCAN", "program": "The DFT code and BoltzTraP2 26.3.1", "known_error": "In our tests on 28 metals, its plasma frequencies missed the measured ones by 13% in the median and were mostly too high, most of all in the magnets Fe and FeSn, at 1.7 and 2.6 times the measured."}, "notes": ["BoltzTraP2 interpolated the bands from 161 irreducible k-points. The sums over the Fermi surface are at 300 K, without spin–orbit coupling. The plasma frequency is Drude's, unscreened. All electrons are taken to have one mean free path λ, which isn't calculated. Correlations that make electrons heavier are left out."], "values": {"plasma_frequency_eV": 4.08, "rms_fermi_velocity_1e5_m_per_s": 7.46, "resistivity_times_mean_free_path_1e-16_ohm_m2": 22.3, "lowest_plasma_frequency_eV": 3.62, "highest_plasma_frequency_eV": 4.29, "resistivity_times_mean_free_path_along_best_axis_1e-16_ohm_m2": 20.2, "resistivity_times_mean_free_path_along_worst_axis_1e-16_ohm_m2": 28.2}, "structure": {"cell": {"a": 4.514, "c": 12.753}, "sites": [["Sc", "2a", 0, 0, 0], ["Ru", "8g", 0, 0.5, 0.1287], ["Sn", "2b", 0, 0, 0.5], ["Sn", "4e", 0, 0, 0.2469]], "relaxed_in": "r²SCAN", "starting_structure": "a calculated one from the Alexandria database"}, "ground_state": {"method": "r²SCAN", "program": "dft", "energy_above_hull_meV_per_atom": 0, "magnetic_order": "none"}, "notes_on_the_results": {"notes": ["The plasma frequency is 4.29 eV in the ab plane and 3.62 along c, with a root mean square of 4.08. On their own k-mesh, these sums have 0.19 states per eV and atom at the Fermi level.", "The resistivity times λ is 20.2 × 10⁻¹⁶ Ω m² in the ab plane and 28.2 along c, with a harmonic mean of 22.3."]}, "run_times": {"this_property": ["r²SCAN single point with band energies, 2 runs (8 atoms, 400 k-points): 17 s (bands at 65 k-points) and 19 s (bands at 161 k-points) on 4 vCPUs (AMD EPYC).", "r²SCAN single point with band energies (8 atoms, 400 k-points, bands at 320 k-points): 10 s on 16 vCPUs (AMD EPYC).", "BoltzTraP2, band interpolation and Boltzmann transport, 2 runs (8 atoms, 4 bands): 9 s (65 irreducible k-points) and 9 s (161 irreducible k-points) on 4 vCPUs (AMD EPYC).", "Together these used 6.3 vCPU-minutes."]}}